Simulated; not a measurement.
{"reaction": "SnH2(NMe2)2 → SnH(NMe2)2 + H", "what": "Loss of H from bis(dimethylamido)dihydridotin as a radical, in the gas", "ligands": {"NMe2": "dimethylamido"}, "about": "Each species is calculated as one uncharged molecule in vacuum, in its lowest form found, whatever its form in a real solid, liquid or vapour. Molecules are chosen to fill series, and some have never been made.", "series": ["Loss of H from MH2(NMe2)2 as a radical, in the gas", "Loss of X from Sn(NMe2)2X2 as a radical, in the gas", "Loss of H from SnH2Z2 as a radical, in the gas", "Loss of H from SnHₙ(NMe2)₄₋ₙ as a radical, in the gas"], "method": {"program": "The DFT code, in Gaussian basis sets, with all electrons and scalar relativity (X2C).", "structures": "Shapes, conformers and spins were searched with the learned potential OrbMol-v2. The lowest few of each spin were then relaxed in PBE0-D3(BJ), which also gave the harmonic vibrations. That used x2c-TZVPPall on C and H, and the energies' basis on other atoms.", "energies": "Single points on those structures, each with a search for lower electronic states, in x2c-TZVPPall (quadruple zeta from K on) with added diffuse functions, and with no counterpoise correction. Open shells are unrestricted, and so is a singlet where that lowers it. Each species has the spin that is lowest in ωB97M-V, which is the main method. ωB97M(2) is a double hybrid.", "CCSD(T)": "On restricted Hartree–Fock orbitals, in x2c-TZVPPall, plus MP2's change on going to x2c-QZVPPall with added diffuse functions. Hf to Hg instead have cc-pwCVTZ-PP and cc-pwCVQZ-PP, with core potentials. The valence is correlated, with any shells just under it, and the rest is frozen. It isn't extrapolated to a complete basis.", "thermal_terms": "An ideal gas at 1 bar, of rigid rotors with PBE0-D3(BJ)'s unscaled harmonic vibrations. The entropy of modes under about 100 cm⁻¹ is damped by Grimme's formula. Only one conformer counts, so entropies and free energies of floppy molecules are rough. All the methods share these terms, and the spin–orbit shift.", "charges_and_bond_orders": "Intrinsic charges and spin populations come from the DFT code's own form of intrinsic atomic orbitals, and bond orders are Wiberg–Mayer indices in similar orbitals.", "spin_orbit_coupling": "Its shift is that of self-consistent two-component PBE0, in a triple-zeta basis with spin–orbit core potentials on heavy atoms. A light degenerate radical has its first-order lowering instead, and a free F, Cl or Br atom has its hydride's shift plus that lowering (an atom's from the DFT code's built-in PBE atom)."}, "check_against_measurements": "On 36 measured main-group bond enthalpies (nearly all to H, halogens or alkyls, and none of them to Ga or In), ωB97M-V is off by a mean of 10 kJ/mol (3.1%), and passes the marks that were set beforehand. Its changes between like molecules are 18% off, and 40 of the 40 clear ones have the right sign. The other methods' mean errors are PBE0-D3(BJ) 4.7% on 39, r²SCAN-D4 5.4% on 39, ωB97M(2) 3.3%, CCSD(T) 3.3% on 38. Cases that the two ωB97M functionals were probably fitted to don't count for those.", "check_of_the_search": "Of 139 random reactions that were searched again, with 2.5 times the effort and other random starts, 0 of 263 species and 2 of 32 saddles came out over 4 kJ/mol lower. The largest fall in a barrier was 41 kJ/mol (13%). The reaction enthalpies moved by a mean of 0.1 kJ/mol (0.04%). That leaves out 1 whose repeat hadn't ended.", "products_less_reactants": {"enthalpy_at_298_K_kJ_per_mol": {"ωB97M-V": 295.8, "PBE0-D3(BJ)": 275.6, "r²SCAN-D4": 264.7, "ωB97M(2)": 296.5, "CCSD(T)": 296.6}, "agreement": "The 5 values agree on its sign. They span 32 kJ/mol, or 11% of ωB97M-V's.", "its_parts_kJ_per_mol": {"ωB97M-V electronic energy": 311.4, "spin–orbit shift": -0.1, "PBE0-D3(BJ) zero-point energy": -20.9, "heating to 298 K": 5.5}, "PBE0-D3(BJ)_entropy_at_298_K_J_per_mol_K": 123, "ωB97M-V_Gibbs_energy_at_1_bar_kJ_per_mol": {"298 K": 259, "500 K": 233, "700 K": 207}, "D3(BJ)_dispersion's_part_of_PBE0's_value_kJ_per_mol": 2.1}, "the_broken_bond_in_PBE0-D3(BJ)": {"ligand": "H", "distances_Å": {"Sn–H": 1.718}, "bond_order": 0.89, "relaxed_force_constant_N_per_m": 210, "ligand's_intrinsic_charge_e": -0.17, "ligand's_Bader_charge_e": -0.36, "electronic_energy_to_part_the_unrelaxed_fragments_kJ_per_mol": 304, "their_relaxation_afterwards_kJ_per_mol": {"the rest": -14, "the ligand": 0}}, "ceilings_on_the_rate": {"method": "A rough ceiling, as no path was searched: the equilibrium constant, times the rate at which the two products would rejoin if every collision of hard spheres 5 Å across did so, and at most kT/h. A barrier to rejoining, a change of spin or the need to line up makes the real rate lower, perhaps by powers of ten. It's the forward rate alone, in the high-pressure limit, so a small molecule at a reactor's pressure can be far slower, and a surface far faster. The rates aren't checked against measurements, and an error of 10 kJ/mol changes one 8-fold at 300 °C. The methods share their entropies, whose error can be tenfold too, and isn't in the spread.", "200 °C": {"log10_of_the_rate_per_s": {"ωB97M-V": -15.6, "PBE0-D3(BJ)": -13.3, "r²SCAN-D4": -12.1, "ωB97M(2)": -15.6, "CCSD(T)": -15.6}, "spread_across_methods_in_powers_of_ten": 3.5, "in_ωB97M-V": {"set_by": "the products' parting", "ΔH_kJ_per_mol": 298, "log10_of_the_prefactor_of_exp(−ΔH/RT)_per_s": 17.3}}, "300 °C": {"log10_of_the_rate_per_s": {"ωB97M-V": -9.8, "PBE0-D3(BJ)": -8.0, "r²SCAN-D4": -7.0, "ωB97M(2)": -9.9, "CCSD(T)": -9.9}, "spread_across_methods_in_powers_of_ten": 2.9, "in_ωB97M-V": {"set_by": "the products' parting", "ΔH_kJ_per_mol": 299, "log10_of_the_prefactor_of_exp(−ΔH/RT)_per_s": 17.4}}, "400 °C": {"log10_of_the_rate_per_s": {"ωB97M-V": -5.8, "PBE0-D3(BJ)": -4.2, "r²SCAN-D4": -3.4, "ωB97M(2)": -5.9, "CCSD(T)": -5.9}, "spread_across_methods_in_powers_of_ten": 2.5, "in_ωB97M-V": {"set_by": "the products' parting", "ΔH_kJ_per_mol": 299, "log10_of_the_prefactor_of_exp(−ΔH/RT)_per_s": 17.4}}}, "species": [{"species": "SnH2(NMe2)2", "name": "bis(dimethylamido)dihydridotin", "formula": "C4H14N2Sn", "spin": "singlet", "starts_relaxed": {"by the learned potential": 32, "by DFT, until clearly higher": 3}, "in_PBE0-D3(BJ)": {"bonds_to_the_centre": [{"ligand": "H", "count": 2, "distances_Å": {"Sn–H": 1.718}, "bond_order": 0.89, "relaxed_force_constant_N_per_m": 210, "ligand's_intrinsic_charge_e": -0.17}, {"ligand": "NMe2", "count": 2, "distances_Å": {"Sn–N": 2.02}, "bond_order": 0.82, "relaxed_force_constant_N_per_m": 269, "ligand's_intrinsic_charge_e": -0.37}], "angles_degrees": {"H–Sn–H": [113], "H–Sn–N": [105, 116], "N–Sn–N": [101]}, "centre's_charge_e": {"intrinsic": 1.07, "Bader": 1.79}, "dipole_moment_D": 0.39, "highest_filled_level_eV": -5.91, "orbital_gap_eV": 5.65, "zero_point_energy_kJ_per_mol": 463.2, "entropy_at_298_K_J_per_mol_K": 438, "strongest_harmonic_infrared_bands_[cm⁻¹,km/mol]": [[605, 219], [991, 168], [1897, 345], [2949, 497], [3011, 220]], "atoms_Å": "Sn 0.000 0.000 0.000; H -0.338 1.185 -1.197; H 0.571 0.667 1.477; C 2.765 -1.162 -0.231; N 1.369 -1.403 -0.489; C 1.143 -2.189 -1.676; H 3.277 -0.627 -1.048; H 2.894 -0.577 0.683; H 3.295 -2.113 -0.089; H 1.542 -1.721 -2.592; H 0.075 -2.362 -1.820; H 1.627 -3.170 -1.579; C -1.703 -2.239 1.003; N -1.686 -1.109 0.107; C -2.971 -0.470 -0.018; H -0.715 -2.702 1.050; H -2.407 -2.998 0.640; H -2.009 -1.978 2.029; H -2.920 0.369 -0.716; H -3.367 -0.090 0.938; H -3.710 -1.179 -0.411"}}, {"species": "SnH(NMe2)2", "name": "bis(dimethylamido)hydridotin", "formula": "C4H13N2Sn", "spin": "doublet", "⟨S²⟩_in_ωB97M-V": 0.761, "starts_relaxed": {"by the learned potential": 32, "by DFT, until clearly higher": 3}, "in_PBE0-D3(BJ)": {"bonds_to_the_centre": [{"ligand": "H", "count": 1, "distances_Å": {"Sn–H": 1.75}, "bond_order": 0.91, "relaxed_force_constant_N_per_m": 177, "ligand's_intrinsic_charge_e": -0.15}, {"ligand": "NMe2", "count": 1, "distances_Å": {"Sn–N": 2.053}, "bond_order": 0.88, "relaxed_force_constant_N_per_m": 218, "ligand's_intrinsic_charge_e": -0.31}, {"ligand": "NMe2", "count": 1, "distances_Å": {"Sn–N": 2.073}, "bond_order": 0.9, "relaxed_force_constant_N_per_m": 186, "ligand's_intrinsic_charge_e": -0.24}], "angles_degrees": {"H–Sn–N": [101, 103], "N–Sn–N": [102]}, "centre's_charge_e": {"intrinsic": 0.71, "Bader": 1.27}, "centre's_intrinsic_spin_population": 0.44, "dipole_moment_D": 0.87, "highest_filled_level_eV": -5.27, "orbital_gap_eV": 2.47, "zero_point_energy_kJ_per_mol": 442.3, "entropy_at_298_K_J_per_mol_K": 446, "strongest_harmonic_infrared_bands_[cm⁻¹,km/mol]": [[1230, 89], [1739, 274], [2960, 522], [2969, 103], [3017, 86]], "atoms_Å": "Sn 0.000 0.000 0.000; H -1.696 0.093 -0.423; C 2.317 -0.453 -1.918; N 0.907 -0.170 -1.833; C 0.177 -0.721 -2.947; H 2.538 -1.530 -1.978; H 2.851 -0.054 -1.053; H 2.747 0.012 -2.816; H 0.504 -0.251 -3.885; H 0.325 -1.806 -3.065; H -0.892 -0.532 -2.842; C 1.652 2.573 0.090; N 0.406 1.973 0.487; C -0.080 2.479 1.744; H 1.532 3.663 0.034; H 2.477 2.379 0.794; H 1.945 2.216 -0.898; H -1.032 2.011 2.007; H -0.252 3.561 1.667; H 0.618 2.320 2.579"}}, {"species": "H", "name": "hydrogen atom", "formula": "H", "smiles": "[H]", "spin": "doublet", "⟨S²⟩_in_ωB97M-V": 0.75}], "run_times": ["search over shapes, conformers and spins, with the learned potential OrbMol-v2, 2 runs (20 to 21 atoms): 83 to 220 s each on 4 vCPUs (AMD EPYC, Intel Xeon).", "PBE0-D3(BJ) relaxations and vibrations, in the DFT code, 2 runs (20 to 21 atoms): 266 to 443 s each on 8 vCPUs (AMD EPYC).", "single points in four functionals, with PBE0's charges and bond orders, in the DFT code, 2 runs (20 to 21 atoms): 72 to 181 s each on 8 vCPUs (AMD EPYC).", "PBE0-D3(BJ) relaxations and vibrations, in the DFT code (1 atoms): 4 s on 4 vCPUs (Intel Xeon).", "single points in four functionals, with PBE0's charges and bond orders, in the DFT code (1 atoms): 7 s on 4 vCPUs (Intel Xeon).", "PBE0 single points without and with spin–orbit coupling, in the DFT code, 2 runs (20 to 21 atoms): 15 to 57 s each on 8 vCPUs (AMD EPYC).", "CCSD(T) in a triple-zeta basis, and MP2 in a quadruple-zeta one, in the DFT code, 2 runs (20 to 21 atoms): 338 to 1,329 s each on 32 vCPUs (AMD EPYC, Intel Xeon).", "CCSD(T) in a triple-zeta basis, and MP2 in a quadruple-zeta one, in the DFT code, in which at least one calculation stopped for want of memory (20 atoms): 188 s on 16 vCPUs (AMD EPYC).", "PBE0 single points without and with spin–orbit coupling, in the DFT code (1 atoms): 3 s on 4 vCPUs (AMD EPYC).", "CCSD(T) in a triple-zeta basis, and MP2 in a quadruple-zeta one, in the DFT code (1 atoms): 2 s on 4 vCPUs (AMD EPYC).", "PBE0-D3(BJ) single points of the two unrelaxed fragments, in the DFT code (20 atoms): 15 s on 4 vCPUs (AMD EPYC)."]}